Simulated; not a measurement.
{"formula": "Ag3CrS4", "space_group": "Pmn2_1", "property": "magnetic ground state among collinear orders", "method": {"name": "r²SCAN", "program": "dft", "known_error": "On metals of V to Ni other than oxides and halides in our tests, it told rightly whether a magnet has a net moment or is an antiferromagnet in 82 of 96, made strong magnets' net moments 14% too large on average, and gave moments to 13 of 22 that have no magnetic order. Its competing phases and elements may have used any of our builds. Put on one zero, their energies agreed within 0.13 meV per atom in nine of ten, but about one magnetic run in fifty ended in another state."}, "notes": ["The moments are spins alone, and a site's is that within a sphere whose radius is about 0.4 of its atom's shortest bond.", "A label such as Ag1 counts that element's sites, in the structure's order.", "The polarisation is averaged over about 0.1 eV.", "Without a U, r²SCAN can turn an insulating sulfide or selenide with moments into a metal, as r²SCAN did GaV₄S₈ in our tests, though most such metals had no gap in HSE06 either.", "r²SCAN can give a metal moments that are too large, or that the real one lacks, and can choose the wrong order."], "caution": "Some of these results are doubtful; see the notes after them.", "structure": {"cell": {"a": 7.636, "b": 6.824, "c": 6.668}, "sites": [["Ag", "2a", 0, 0.1458, 0], ["Ag", "4b", 0.249, 0.3223, 0.4944], ["Cr", "2a", 0, 0.8201, 0.515], ["S", "2a", 0, 0.1162, 0.6254], ["S", "2a", 0, 0.8227, 0.194], ["S", "4b", 0.2322, 0.6706, 0.6209]], "relaxed_in": "r²SCAN", "starting_structure": "a calculated one from the Open Quantum Materials Database"}, "values": {"magnetic_order": "ferromagnetic", "kind_of_order_is_decided_in_this_method": true, "net_moment_μB_per_formula_unit": 1.0, "magnetisation_T": 0.067, "site_moments_μB": {"Ag1": -0.05, "Ag2": -0.06, "Cr": 1.44, "S1": -0.09, "S2": -0.1, "S3": -0.08}, "spin_polarisation_at_fermi_level_percent": 100, "whole_band_gap_of_the_insulating_spin_eV": 1.49, "list_of_orders": [{"order": "parallel spins", "energy_meV_per_magnetic_atom": 0}, {"order": "spins opposed in 1/4 of the Cr–Cr pairs at 5.63 Å, none at 6.67 Å and 1/4 at 6.69 Å", "energy_meV_per_magnetic_atom": 26}, {"order": "spins opposed in all of the Cr–Cr pairs at 5.63 Å, none at 6.67 Å and none at 6.69 Å", "energy_meV_per_magnetic_atom": 29}, {"order": "spins opposed in half of the Cr–Cr pairs at 5.63 Å, all at 6.67 Å and half at 6.69 Å", "energy_meV_per_magnetic_atom": 37}]}, "ground_state": {"method": "r²SCAN", "program": "dft", "energy_above_hull_meV_per_atom": 119}, "notes_on_the_results": {"notes": ["By their coarse meshes of k-points, the list's energies can be several meV off.", "This is the lowest state found from 15 collinear starts. The list's distances and energies, per Cr, are from rougher runs with fewer k-points, on the structure relaxed from parallel spins. With the full k-points, and relaxed only where that promised a gain, the best other state of short period (spins opposed in all of the pairs at 5.63 Å, none at 6.67 Å and none at 6.69 Å) lies 30 meV per Cr higher. An order that turns over less often, as with two layers up and two down, or unevenly, as with one spin in four, lies closer to parallel spins, at +26 meV per Cr in the rougher runs, but isn't counted as the best other state. The list leaves out further states, from +40 up.", "It is a half-metal, with its gap in the minority spin."]}}